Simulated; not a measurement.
{"formula": "YCuO2", "space_group": "R-3m", "property": "surface energy and band edges", "of": {"face": "(0 1 -1 2)", "termination": "O, with YCu at 0.61 Å beneath it as cut"}, "method": {"name": "r²SCAN on a slab, with HSE06 for the band edges that are marked so", "program": "dft", "known_error": "In our tests on ten faces, ionisation energies were on average 0.4 eV off in HSE06 and 0.8 in r²SCAN, and up to 1.1 and 1.7 too low (MgO), and seven faces' affinities 0.3 and 0.4 eV off on average, and up to 0.9 and 1.2; the surface energy is untested."}, "notes": ["The band edges are the crystal's own, and leave out the face's states in the gap.", "The cut breaks 9.4 Y–O (2.28 Å) bonds per nm², for the two new faces together.", "The slab is bare and stoichiometric. A learned potential (PET-OMat) chose its cut and starting positions, from which r²SCAN relaxed it, with its middle held. A reconstruction may have been missed.", "The remaining notes are on the crystal's structure and ground state.", "r²SCAN binds monovalent Cu in oxides too weakly against divalent Cu and the metal, by about 0.1 eV for each Cu atom in our test against measurement. So it makes Cu₂O unstable against CuO and Cu, though the real one is stable.", "r²SCAN puts Cu's and Ag's filled d levels too high, so such a compound's gap is typically 0.8 to 1.5 eV too narrow, and can close."], "values": {"surface_energy_J_per_m2": 0.81, "ionisation_energy_eV": 4.72, "electron_affinity_eV": 1.8, "ionisation_energy_hse06_eV": 5.37, "electron_affinity_hse06_eV": 1.45, "gap_at_face_eV": 2.78, "filled_surface_states_above_valence_top_eV": 0.14, "tensile_surface_stress_averaged_over_directions_N_per_m": 0.3, "outer_atoms_move_out_from_slab_middle_A": {"O": -0.14}}, "structure": {"cell": {"a": 3.533, "c": 17.001}, "sites": [["Y", "3a", 0, 0, 0], ["Cu", "3b", 0, 0, 0.5], ["O", "6c", 0, 0, 0.3936]], "relaxed_in": "r²SCAN", "starting_structure": "a calculated one from the Materials Project", "slab": {"atoms": 28, "thickness_A": 20.2, "surface_cell": {"a": 3.53, "b": 6.02, "gamma": 90.0}}}, "ground_state": {"method": "r²SCAN", "program": "dft", "energy_above_hull_meV_per_atom": 21, "magnetic_order": "none"}, "run_times": {"this_property": ["The learned potential PET-OMat, first guess at the structure, which DFT may not use (4 atoms): 9 s on 4 vCPUs (Intel Xeon).", "The learned potential PET-OMat, screening and relaxations of candidate slabs, 3 runs (at most 128 atoms): from 22 s (1 face) to 2.6 min (12 faces) on 16 vCPUs, summing to 3.9 min.", "r²SCAN relaxation in a fixed cell, 8 runs (cell with vacuum): from 18 s (28 atoms, 15 k-points, 2 steps) to 9.2 min (80 atoms, 10 k-points, 7 steps) on 16 vCPUs (AMD EPYC), summing to 23 min.", "r²SCAN single point, 10 runs: from 4 s (4 atoms, 216 k-points) to 94 s (56 atoms, 4 k-points, cell with vacuum) on 4 vCPUs (AMD EPYC), summing to 4.9 min.", "r²SCAN single point, 6 runs (cell with vacuum): from 23 s (56 atoms, 4 k-points) to 1.9 min (80 atoms, 12 k-points) on 16 vCPUs, summing to 5.9 min.", "r²SCAN single point with band energies, 4 runs (cell with vacuum): from 29 s (28 atoms, 24 k-points, bands at 28 k-points) to 5.2 min (80 atoms, 12 k-points, bands at 23 k-points) on 16 vCPUs (AMD EPYC), summing to 10 min.", "r²SCAN single point with band energies, 2 runs (4 atoms, bands at 1 k-point): 1 s (108 k-points) and 2 s (196 k-points) on 4 vCPUs (AMD EPYC).", "HSE06 single point with band energies, 2 runs (4 atoms, 196 k-points): 40 s (bands at 1 k-point) and 44 s (bands at 3 k-points) on 16 vCPUs (Intel Xeon).", "HSE06 single point, 4 runs (cell with vacuum): from 1.8 min (20 atoms, 8 k-points) to 80 min (56 atoms, 4 k-points) on 16 vCPUs (AMD EPYC), summing to 2.6 h.", "Together these used 54 vCPU-hours.", "These runs were for 4 cuts of its faces together."]}}